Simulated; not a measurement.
{"formula": "Ba5In", "space_group": "P4/mmm", "property": "orbital make-up of the electronic states", "method": {"name": "r²SCAN, with Löwdin's projections of the states", "program": "our DFT code", "known_error": "In our tests on 61 crystals, our DFT code and VASP agreed within 0.05 eV on a centre and 1 point on a share nine times in ten, but another choice of orbitals often changes a share by 10 to 60% of itself, and typically moves a centre by 0.1 eV, or by 0.3 for an early metal's d and 0.7 for a metal's p."}, "notes": ["Our DFT code projects the states on free atoms' orbitals, made orthogonal by Löwdin's method, and our own script averages over energy, so counts and shares are approximate.", "A shell's centre is the mean energy of the middle 80% of its filled states, over all its element's atoms, and its marks are the means around their 10% and 90% points. Its count includes its share of the bonds, so a formally empty shell has one too.", "Energies are from the Fermi level, and states are counted down to −17 eV. A shell may have gaps between its marks, so its centre is a mean and needn't be a level. Weight in a distant band can pull a mark far out, and the centre too.", "Densities of states are of both spins, and are converged to about 5%, except beside narrow peaks and in dips. Those at the Fermi level are averaged over about 0.1 eV, so beside a steep edge they take in its tail.", "The rest of the states lies in shells that aren't named, such as most elements' outer s, or in no orbital, as between the atoms. Most metals' empty p shells aren't projected on, so their neighbours' counts and shares take in part of that weight.", "The empty d shell of Ba is projected on for the shares, and not for the counts.", "The d shell of Ba is wide enough to take in part of the neighbours' states, so its weight at the Fermi level can be too high.", "These states are calculated without spin–orbit coupling, which would split Ba 5p and In 5p."], "caution": "The crystal's structure or ground state is in some doubt; see the notes after the results.", "values": {"filled_shells": {"Ba 5p": {"electrons_per_atom": 6.0, "centre_eV": -14.74, "lower_mark_eV": -15.1, "upper_mark_eV": -14.3}, "In 5s": {"electrons_per_atom": 1.7, "centre_eV": -5.01, "lower_mark_eV": -5.6, "upper_mark_eV": -3.2}, "In 5p": {"electrons_per_atom": 2.9, "centre_eV": -0.98, "lower_mark_eV": -4.0, "upper_mark_eV": -0.3}}, "states_at_the_fermi_level_per_eV_per_atom": 0.46, "mean_states_per_eV_per_atom_in_ranges_from_the_fermi_level": {"−1.5 to 0 eV": 1.02, "−0.3 to 0 eV": 0.45, "0 to 0.3 eV": 0.94, "0 to 1.5 eV": 1.71}, "shares_at_the_fermi_level_percent": {"Ba 5d": 67, "In 5p": 21, "In 5s": 1, "the rest": 11}, "states_at_the_fermi_level_per_eV_per_atom_of_its_element": {"Ba 5d": 0.37, "In 5s": 0.029, "In 5p": 0.58}}, "structure": {"cell": {"a": 4.276, "c": 19.04}, "sites": [["Ba", "1a", 0, 0, 0], ["Ba", "2g", 0, 0, 0.3924], ["Ba", "2h", 0.5, 0.5, 0.193], ["In", "1d", 0.5, 0.5, 0.5]], "relaxed_in": "r²SCAN", "starting_structure": "a calculated one from the Alexandria database"}, "ground_state": {"method": "r²SCAN", "program": "our DFT code", "energy_above_hull_meV_per_atom": 24, "magnetic_order": "antiferromagnetic"}, "notes_on_the_results": {"notes": ["Within 1.5 eV of the Fermi level the density of states, per eV and atom and averaged over about 0.1 eV, is highest (2.47) at +1.35 eV. Within 1.5 eV of the Fermi level it is lowest (0.42) at −0.10 eV.", "The remaining notes are on the crystal's structure and ground state.", "DFT often gives a metal weak moments that the real one lacks, so this one's may not be real."]}, "run_times": {"this_property": ["Our DFT code, r²SCAN single point with density of states, 2 runs (12 atoms, 192 k-points, 675-point k-mesh for the density of states, spin-polarised): 95 to 99 s each on 16 vCPUs.", "Of these, the runs added for the analysis of the shells (methods run: r²SCAN) used 25 vCPU-minutes.", "Of these, the runs added for the analysis of the Fermi level (methods run: r²SCAN) used 26 vCPU-minutes.", "A calculation may also rest on runs that weren't added for it."]}}